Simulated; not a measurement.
{"formula": "AcFePtO6", "space_group": "P312", "property": "effective masses", "method": {"name": "r²SCAN+U without spin–orbit coupling or phonons, as the bare bands' conductivity masses, averaged over each edge's carriers at 300 K", "program": "The DFT code and BoltzTraP2 26.3.1", "known_error": "We have no test on magnets or on bands as narrow as its electrons', whose masses depend strongly on the functional and the U, and whose real carriers often hop as small polarons."}, "notes": ["A carrier's mass is the harmonic mean over directions.", "The distance to the next band is the least at one k-point, among the states within 0.1 eV of the edge.", "Spin–orbit coupling on its heavy atoms can change the masses markedly.", "The moments are held in their order, which a real crystal may have lost at 300 K. Another order, even of nearly the same energy, can halve or double a heavy mass.", "Values are capped at 50 mₑ. A heavier mass is only rough, and the interpolation's noise can make it far too light.", "These masses can depend strongly on the U, and with the same U two codes differed by a quarter in one of our tests. Real carriers in such a crystal may hop as small polarons, which are left out.", "The remaining notes are on the crystal's structure and ground state.", "In our tests on oxides, the gap in r²SCAN with a U missed measured ones by 0.5 eV on average, and was about as often too wide as too narrow.", "With spin–orbit coupling a gap in r²SCAN+U is usually too narrow, so it needn't be nearer the real one than the gap without.", "r²SCAN+U can choose the wrong magnetic order, or give one to a crystal that really has none."], "caution": "Some of these results are doubtful; see the notes after them.", "structure": {"cell": {"a": 5.136, "c": 5.34}, "sites": [["Fe", "1a", 0, 0, 0], ["Pt", "1c", "1/3", "2/3", 0], ["Ac", "1f", "2/3", "1/3", 0.5], ["O", "6l", 0.0301, 0.3163, 0.1981]], "relaxed_in": "r²SCAN+U (U = 2.5 eV on Fe)", "starting_structure": "a calculated one from the Alexandria database"}, "values": {"electron_mass_mₑ": 29, "electron_masses_by_direction_mₑ": {"in the ab plane": 23, "along c": "over 50"}, "electron_density_of_states_mass_mₑ": 18, "effective_density_of_conduction_states_at_300_K_per_cm3": 1.9e+21, "distance_to_the_next_conduction_band_of_its_spin_eV": 0.02, "hole_mass_mₑ": 2.6, "hole_masses_by_direction_mₑ": {"in the ab plane": 2.6, "along c": 2.5}, "hole_density_of_states_mass_mₑ": 3.7, "effective_density_of_valence_states_at_300_K_per_cm3": 1.8e+20, "distance_to_the_next_valence_band_of_its_spin_eV": 0.09}, "ground_state": {"method": "r²SCAN+U", "program": "dft", "energy_above_hull_meV_per_atom": 108, "magnetic_order": "antiferromagnetic"}, "notes_on_the_results": {"notes": ["Electrons: 23.3 mₑ in the ab plane and 53 along c, with a harmonic mean of 28.7. Their density-of-states mass, with all bands and valleys, is 18.0 mₑ. At the edge's own wavevector, the next band of its spin lies 0.17 eV higher. Among the states within 0.1 eV of the edge, that vertical distance falls to about 0.02 eV.", "HSE06 puts a band edge in another valley, so the masses may differ from these.", "The gap of these bands, 0.63 eV, is well under HSE06's, 1.68, but HSE06 can overstate the gaps of such compounds, so either may be the nearer.", "The magnetic cell is twice as large as the crystal's primitive cell. That folds the bands, so the next band can be the same one, brought from another wavevector."]}, "run_times": {"this_property": ["r²SCAN+U single point with band energies, 5 runs (18 atoms, 256 k-points, spin-polarised): from 37 s (bands at 7 k-points) to 5.2 min (bands at 320 k-points) on 16 vCPUs (Intel Xeon), summing to 12 min.", "BoltzTraP2, band interpolation and Boltzmann transport (18 atoms, 12 bands, 153 irreducible k-points): 9 s on 4 vCPUs (AMD EPYC).", "Together these used 3.2 vCPU-hours."]}}